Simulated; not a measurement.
{"material": "amorphous SiO₂/largely crystalline HfO₂ with an oxide layer of 75% Na and 25% Sn", "family": "dipole layers between amorphous silica and largely crystalline hafnia", "design": {"dopant": "Sn", "codopant": "Na", "share": 75}, "added_cations_1e14_per_cm2": {"Na": 5.44, "Sn": 1.81}, "method": "Learned potentials made this structure. NEP89 quenched the two films, and PET-MAD relaxed them, and then, with every mass set to 25 u, melted the middle of the stack at 5000 K, held it at 3200 K for 4.5 ps, cooled it to 1400 K in 9 ps and then to 100 K, and relaxed it. r²SCAN at 500 eV (PAW, Γ point, dipole correction) then relaxed it for up to 12 steps, towards 0.12 eV/Å. Atoms tagged 0 stayed where the potentials put them, and those tagged 2 moved as one body. The undoped stacks' and crystalline oxides' values were calculated beforehand in the DFT code, with the same PAW files. A threshold shift is the vacuum step of a blank, which is the same stack with a layer of HfO₂, less this stack's.", "check_against_measurements": "This method missed its check: for six elements, differences between mean shifts were 0.32 V off, where 0.25 was allowed and predicting no change gives 0.44. That supports a large change's direction, and not its size. The other quantities are unchecked. No measured shift was compared for Na. No measured shift was compared for Sn.", "limits": "There is no silicon channel, gate metal or fixed charge, and the layer was put at the interface by hand. The potentials have no explicit long-range electrostatics. PET-MAD's energies favour large dipoles more than r²SCAN's do, so it probably exaggerates differences between layers. The slab's free faces can set its gap. The melt's height is fixed by an assumed volume for each oxide, which the added thickness mostly repeats.", "note": "This is one small glass. Its step scatters from glass to glass by 0.6 to 1.2 V, depending on the layer, so only the mean of many is a prediction. A state's shares are as the DFT code divides it among the atoms, and another division would give other shares.", "zero_of_the_shifts": "The blank only adds HfO₂ to HfO₂, which should shift nothing, yet its vacuum step lies 0.26 ± 0.05 V from that of the stack with no layer, for an unknown cause. So the zero of these shifts is unsure by about that much, and those from the blank were mostly more negative than the measured ones.", "threshold_shift_of_all_cells_V": {"mean": -1.238, "standard_error": 0.077, "cells": 121, "mean_from_the_stack_with_no_layer": -0.966}, "r2SCAN": {"vacuum_step_hafnia_less_silica_eV": -0.733, "slab_gap_eV": 2.533, "highest_filled_state_shares": {"Si": 0.0, "O": 0.9, "Hf": 0.06, "Na": 0.02, "Sn": 0.01}, "lowest_empty_state_shares": {"Si": 0.0, "O": 0.78, "Hf": 0.07, "Na": 0.04, "Sn": 0.11}, "threshold_shift_V": -0.741, "largest_force_left_eV_per_angstrom": 2.04, "dopants": {"Na": {"effective_coordination_number": 3.56, "oxygen_bond_angstrom": 2.326, "share_of_its_oxygens_on_Si": 0.53, "share_of_its_oxygens_on_Hf": 0.47}, "Sn": {"effective_coordination_number": 2.99, "oxygen_bond_angstrom": 1.98, "share_of_its_oxygens_on_Si": 0.5, "share_of_its_oxygens_on_Hf": 0.5}}, "Si_O_Si_bridges": 46, "oxygens_on_one_Si": 5, "O_O_bonds": 1}, "structure_from_the_learned_potentials": {"cell_angstrom": [10.5, 10.5, 29.0], "elements": "Si Si O O O O O Si O O Si O O O Si O O O Si O O Si Si O O O O Si O O O O Si O Si O Si O Si O O O O O Si O Si Si Si O O Si Si O O O O O O Si O O O O O Si O Si Si O Si O O O O Hf O Hf Hf Hf O O O O O O Hf Hf Hf O O O Hf Hf Hf O O O O O Hf O O O O Hf Hf O O Hf O Hf O O O Hf Hf O O O Hf Hf O O Hf O Hf Hf O Hf O Hf O O O O O O O O O O O O O Na Sn O O Na Na O Na Na O Na Sn O O", "tags": "000111010100000011001001000110110001111011011111100000000101101100010110222122122112112112122112112122221111222212121212121111222122111111112222111111111111111", "positions_angstrom": [[7.484, 8.54, 6.44], [7.099, 0.85, 6.428], [1.597, 6.34, 6.098], [5.214, 0.198, 12.052], [5.221, 4.219, 12.67], [8.397, 9.932, 11.98], [4.735, 9.194, 9.106], [1.947, 8.954, 11.897], [6.748, 2.186, 5.562], [10.132, 1.385, 11.487], [2.865, 2.581, 6.565], [6.34, 3.605, 7.672], [8.898, 7.745, 6.486], [1.711, 3.65, 6.128], [1.023, 4.974, 6.739], [5.766, 0.5, 7.328], [2.129, 7.6, 12.752], [7.79, 4.493, 12.275], [5.43, 6.338, 6.203], [4.28, 2.982, 5.925], [6.618, 2.336, 11.461], [6.027, 9.98, 8.578], [9.657, 0.68, 8.258], [0.436, 3.953, 10.527], [5.428, 6.012, 7.818], [2.886, 7.628, 8.054], [1.308, 4.886, 8.341], [3.736, 3.824, 12.187], [1.271, 6.244, 10.795], [9.919, 5.189, 6.547], [6.718, 0.214, 9.84], [2.712, 4.957, 12.663], [6.574, 5.019, 8.455], [10.076, 2.051, 9.053], [5.82, 3.424, 6.132], [1.899, 1.766, 10.338], [5.832, 1.103, 10.846], [3.499, 2.254, 12.636], [1.492, 6.082, 12.462], [6.456, 7.503, 5.774], [4.53, 1.462, 9.951], [7.499, 7.019, 11.741], [7.07, 8.876, 7.988], [0.338, 5.775, 13.482], [6.669, 3.388, 12.734], [6.574, 5.05, 10.057], [7.804, 5.594, 11.061], [3.922, 0.696, 12.928], [9.708, 10.323, 11.154], [3.097, 2.569, 8.164], [2.08, 8.963, 5.968], [1.762, 10.338, 6.799], [2.645, 7.499, 6.45], [8.332, 1.097, 7.448], [2.472, 10.2, 8.242], [7.482, 9.965, 5.628], [10.321, 6.966, 8.498], [2.656, 8.704, 10.457], [4.007, 6.961, 5.76], [0.257, 5.523, 9.696], [2.678, 10.208, 12.645], [2.395, 1.121, 6.044], [9.543, 10.139, 9.514], [3.613, 3.793, 10.524], [0.201, 0.15, 7.128], [9.241, 6.435, 7.377], [7.943, 5.784, 8.068], [0.37, 2.375, 10.41], [3.154, 8.936, 8.976], [0.406, 9.342, 11.664], [3.244, 2.397, 9.739], [5.884, 4.93, 5.476], [5.582, 4.218, 21.508], [5.585, 7.718, 21.501], [8.11, 0.725, 21.702], [0.024, 7.722, 19.347], [8.107, 7.723, 21.699], [4.326, 0.718, 23.085], [5.405, 0.628, 19.273], [9.576, 4.221, 23.097], [2.856, 7.715, 21.692], [1.47, 7.6, 17.935], [4.233, 5.971, 19.796], [0.335, 0.731, 21.504], [1.447, 4.396, 17.856], [1.489, 5.942, 19.924], [4.327, 4.216, 23.091], [8.088, 2.47, 18.334], [2.738, 9.3, 18.201], [5.616, 2.47, 23.465], [9.286, 4.06, 17.787], [0.332, 4.218, 21.514], [9.576, 7.721, 23.086], [8.053, 6.018, 17.827], [0.056, 4.253, 19.395], [3.176, 2.464, 23.52], [4.224, 9.458, 19.64], [8.109, 5.73, 15.942], [0.368, 9.473, 23.448], [4.191, 0.278, 17.514], [1.744, 9.469, 21.981], [0.334, 7.717, 21.503], [2.86, 0.721, 21.695], [3.177, 9.466, 23.506], [9.461, 5.97, 19.514], [0.136, 0.741, 19.343], [5.406, 4.234, 19.353], [9.319, 7.703, 17.673], [8.426, 5.976, 23.519], [9.579, 0.722, 23.088], [5.587, 0.728, 21.506], [1.74, 2.468, 21.994], [1.481, 9.412, 19.851], [5.616, 9.469, 23.453], [1.721, 0.787, 18.068], [6.992, 5.971, 21.99], [2.674, 2.731, 18.101], [8.108, 4.222, 21.711], [4.271, 2.388, 19.333], [3.178, 5.971, 23.516], [5.454, 7.725, 19.366], [6.995, 9.473, 21.989], [1.494, 2.614, 19.833], [6.806, 0.816, 17.806], [8.081, 9.473, 17.778], [9.47, 2.478, 19.811], [4.325, 7.716, 23.08], [1.74, 5.966, 21.993], [8.429, 9.472, 23.517], [2.82, 6.013, 18.382], [0.366, 5.973, 23.465], [6.992, 2.472, 21.996], [6.74, 4.109, 17.86], [6.743, 2.457, 19.895], [6.739, 9.497, 19.814], [3.983, 4.402, 17.812], [6.731, 5.942, 19.794], [8.283, 9.578, 15.885], [9.508, 9.508, 19.417], [9.339, 0.928, 17.784], [8.428, 2.471, 23.524], [5.616, 5.97, 23.457], [0.368, 2.468, 23.468], [2.856, 4.217, 21.708], [6.78, 7.744, 17.852], [3.231, 5.79, 9.468], [3.08, 0.6, 15.88], [6.905, 2.801, 14.166], [2.156, 9.438, 16.12], [8.71, 5.809, 13.863], [0.064, 4.613, 15.821], [2.644, 2.464, 16.076], [6.201, 4.377, 15.678], [6.865, 0.791, 15.259], [3.985, 7.631, 17.876], [10.496, 8.618, 15.84], [7.162, 8.673, 12.918], [4.427, 0.54, 14.442], [9.207, 5.614, 10.313]]}, "structure_after_r2SCAN": {"cell_angstrom": [10.5, 10.5, 29.0], "elements": "Si Si O O O O O Si O O Si O O O Si O O O Si O O Si Si O O O O Si O O O O Si O Si O Si O Si O O O O O Si O Si Si Si O O Si Si O O O O O O Si O O O O O Si O Si Si O Si O O O O Hf O Hf Hf Hf O O O O O O Hf Hf Hf O O O Hf Hf Hf O O O O O Hf O O O O Hf Hf O O Hf O Hf O O O Hf Hf O O O Hf Hf O O Hf O Hf Hf O Hf O Hf O O O O O O O O O O O O O Na Sn O O Na Na O Na Na O Na Sn O O", "tags": "000111010100000011001001000110110001111011011111100000000101101100010110222122122112112112122112112122221111222212121212121111222122111111112222111111111111111", "positions_angstrom": [[7.484, 8.54, 6.44], [7.099, 0.85, 6.428], [1.597, 6.34, 6.098], [5.238, 0.247, 12.1], [5.204, 4.285, 12.623], [8.392, 9.924, 11.979], [4.735, 9.194, 9.106], [1.938, 8.981, 11.887], [6.748, 2.186, 5.562], [10.12, 1.393, 11.488], [2.865, 2.581, 6.565], [6.34, 3.605, 7.672], [8.898, 7.745, 6.486], [1.711, 3.65, 6.128], [1.023, 4.974, 6.739], [5.766, 0.5, 7.328], [2.135, 7.626, 12.74], [7.794, 4.523, 12.251], [5.43, 6.338, 6.203], [4.28, 2.982, 5.925], [6.614, 2.367, 11.452], [6.027, 9.98, 8.578], [9.657, 0.68, 8.258], [0.442, 3.959, 10.528], [5.428, 6.012, 7.818], [2.886, 7.628, 8.054], [1.308, 4.886, 8.341], [3.724, 3.869, 12.136], [1.276, 6.258, 10.775], [9.919, 5.189, 6.547], [6.703, 0.217, 9.852], [2.706, 4.985, 12.667], [6.574, 5.019, 8.455], [10.076, 2.051, 9.053], [5.82, 3.424, 6.132], [1.891, 1.772, 10.345], [5.829, 1.123, 10.85], [3.486, 2.308, 12.598], [1.495, 6.119, 12.422], [6.456, 7.503, 5.774], [4.513, 1.477, 9.986], [7.459, 7.038, 11.634], [7.07, 8.876, 7.988], [0.349, 5.789, 13.453], [6.645, 3.446, 12.697], [6.564, 5.037, 10.052], [7.804, 5.601, 11.016], [3.902, 0.752, 12.899], [9.699, 10.332, 11.145], [3.097, 2.569, 8.164], [2.08, 8.963, 5.968], [1.762, 10.338, 6.799], [2.645, 7.499, 6.45], [8.332, 1.097, 7.448], [2.472, 10.2, 8.242], [7.482, 9.965, 5.628], [10.321, 6.966, 8.498], [2.652, 8.721, 10.459], [4.007, 6.961, 5.76], [0.262, 5.529, 9.68], [2.669, 10.252, 12.612], [2.395, 1.121, 6.044], [9.537, 10.139, 9.514], [3.591, 3.824, 10.487], [0.201, 0.15, 7.128], [9.241, 6.435, 7.377], [7.943, 5.784, 8.068], [0.362, 2.383, 10.407], [3.154, 8.936, 8.976], [0.395, 9.358, 11.679], [3.229, 2.405, 9.734], [5.884, 4.93, 5.476], [5.184, 4.46, 21.22], [5.186, 7.96, 21.214], [7.712, 0.967, 21.414], [-0.353, 7.915, 19.088], [7.709, 7.965, 21.411], [3.928, 0.96, 22.798], [4.978, 0.925, 19.03], [9.177, 4.462, 22.809], [2.458, 7.957, 21.404], [1.048, 7.864, 17.645], [3.798, 6.2, 19.497], [-0.063, 0.973, 21.216], [1.034, 4.586, 17.571], [1.056, 6.194, 19.612], [3.929, 4.458, 22.803], [7.567, 2.76, 17.943], [2.357, 9.542, 17.914], [5.217, 2.712, 23.177], [8.807, 4.362, 17.478], [-0.067, 4.46, 21.226], [9.178, 7.963, 22.798], [7.624, 6.223, 17.505], [-0.369, 4.474, 19.067], [2.778, 2.706, 23.232], [3.853, 9.714, 19.297], [7.475, 6.186, 15.632], [-0.031, 9.715, 23.16], [3.681, 0.82, 17.346], [1.346, 9.711, 21.693], [-0.065, 7.959, 21.216], [2.462, 0.963, 21.407], [2.779, 9.708, 23.218], [9.068, 6.201, 19.208], [-0.19, 0.966, 19.098], [4.98, 4.493, 19.082], [8.87, 8.006, 17.44], [8.028, 6.218, 23.231], [9.181, 0.964, 22.801], [5.188, 0.97, 21.218], [1.342, 2.71, 21.706], [1.09, 9.678, 19.545], [5.217, 9.711, 23.165], [1.205, 0.993, 17.683], [6.594, 6.213, 21.703], [2.311, 2.892, 17.848], [7.709, 4.464, 21.423], [3.848, 2.675, 19.174], [2.779, 6.213, 23.229], [4.995, 7.929, 19.096], [6.596, 9.715, 21.701], [1.082, 2.783, 19.522], [6.425, 0.985, 17.55], [7.604, 9.622, 17.886], [9.059, 2.609, 19.287], [3.926, 7.958, 22.793], [1.341, 6.208, 21.705], [8.03, 9.714, 23.229], [2.396, 6.226, 18.091], [-0.032, 6.215, 23.177], [6.593, 2.714, 21.708], [6.277, 4.333, 17.525], [6.357, 2.727, 19.562], [6.355, 9.758, 19.562], [3.553, 4.594, 17.532], [6.316, 6.186, 19.45], [8.466, 10.484, 16.183], [9.099, 9.786, 19.234], [8.935, 1.134, 17.232], [8.03, 2.713, 23.237], [5.217, 6.212, 23.17], [-0.031, 2.71, 23.18], [2.458, 4.459, 21.42], [6.351, 8.062, 17.622], [3.24, 5.78, 9.386], [2.707, 0.894, 15.592], [6.852, 2.918, 14.157], [1.947, 9.654, 15.828], [8.712, 5.649, 13.939], [0.668, 4.367, 15.222], [2.179, 2.73, 15.744], [5.758, 4.637, 15.308], [6.586, 0.938, 15.069], [3.562, 7.85, 17.584], [10.312, 8.808, 15.738], [7.165, 8.604, 12.86], [4.311, 0.676, 14.453], [9.214, 5.599, 10.297]]}, "run_times": ["melt and quench of 2 cells with the learned potential PET-MAD, 64 runs (159 atoms): 3,221 to 5,228 s each on 4 vCPUs (AMD EPYC, Intel Xeon).", "r²SCAN relaxation, 124 runs (159 atoms): 97 to 925 s each on 16 vCPUs (AMD EPYC, Intel Xeon).", "HSE06 single point, 4 runs (159 atoms): 355 to 766 s each on 16 vCPUs (AMD EPYC, Intel Xeon)."]}